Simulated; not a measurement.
{"formula": "LiVSi2O6", "space_group": "C2/c", "property": "effective masses", "method": {"name": "r²SCAN+U without spin–orbit coupling or phonons, as the bare bands' conductivity masses, averaged over each edge's carriers at 300 K", "program": "The DFT code and BoltzTraP2 26.3.1"}, "notes": ["A carrier's mass is the harmonic mean over directions.", "The distance to the next band is the least at one k-point, among the states within 0.1 eV of the edge.", "The moments are held in their order, which a real crystal may have lost at 300 K. Another order, even of nearly the same energy, can halve or double a heavy mass.", "Values are capped at 50 mₑ. A heavier mass is only rough, and the interpolation's noise can make it far too light.", "These masses can depend strongly on the U, and with the same U two codes differed by a quarter in one of our tests. Real carriers in such a crystal may hop as small polarons, which are left out.", "Coordinates of k are in the reciprocal axes of the conventional cell.", "The remaining notes are on the crystal's structure and ground state.", "In our tests on oxides, the gap in r²SCAN with a U missed measured ones by 0.5 eV on average, and was about as often too wide as too narrow.", "r²SCAN+U can choose the wrong magnetic order, or give one to a crystal that really has none."], "caution": "Some of these results are doubtful; see the notes after them.", "values": {"electron_mass_mₑ": 46, "electron_masses_by_direction_mₑ": {"at 5° from a": 30, "along b": 40, "at 5° from the normal to the ab plane": "over 50"}, "electron_density_of_states_mass_mₑ": 21, "effective_density_of_conduction_states_at_300_K_per_cm3": 2.4e+21, "conduction_bottom_at": "zone-boundary point k = (1, 0, 0)", "distance_to_the_next_conduction_band_of_its_spin_eV": 1.21, "hole_mass_mₑ": 18, "hole_masses_by_direction_mₑ": {"along c": 7.2, "along b": "over 50", "normal to the bc plane": "over 50"}, "hole_density_of_states_mass_mₑ": 20, "effective_density_of_valence_states_at_300_K_per_cm3": 2.2e+21, "valence_top_at": "zone-boundary point k = (0.5, 0.5, 0)", "distance_to_the_next_valence_band_of_its_spin_eV": 0.01}, "structure": {"cell": {"a": 9.647, "b": 8.597, "c": 5.32, "beta": 109.63}, "sites": [["Li", "4e", 0, 0.2402, 0.25], ["V", "4e", 0, 0.5933, 0.25], ["Si", "8f", 0.2025, 0.0909, 0.7289], ["O", "8f", 0.1176, 0.4122, 0.1581], ["O", "8f", 0.1288, 0.2597, 0.6675], ["O", "8f", 0.1444, 0.0007, 0.4425]], "relaxed_in": "r²SCAN+U (U = 1 eV on V)", "starting_structure": "a measured one from the Crystallography Open Database"}, "ground_state": {"method": "r²SCAN+U", "program": "dft", "energy_above_hull_meV_per_atom": 0, "magnetic_order": "antiferromagnetic"}, "notes_on_the_results": {"notes": ["Electrons, whose edge lies at the zone-boundary point k = (1, 0, 0): 30.4 mₑ at 5° from a, 40.4 along b and 130 at 5° from the normal to the ab plane, with a harmonic mean of 46.0. Their density-of-states mass, with all bands and valleys, is 21.1 mₑ. At the edge's own wavevector, the next band of its spin lies 1.24 eV higher. Among the states within 0.1 eV of the edge, that vertical distance falls to about 1.21 eV.", "Holes, whose edge lies at the zone-boundary point k = (0.5, 0.5, 0): 7.20 mₑ along c, 70 along b and 110 normal to the bc plane, with a harmonic mean of 18.5. Their density-of-states mass, with all bands and valleys, is 19.9 mₑ. At the edge's own wavevector, the next band of its spin lies 0.18 eV lower. Among the states within 0.1 eV of the edge, that vertical distance falls to about 0.01 eV.", "The gap of these bands, 1.83 eV, is well under HSE06's, 3.43, but HSE06 can overstate the gaps of such compounds, so either may be the nearer."], "on_the_method": {"known_error": "We have no test on magnets or on bands as narrow as its electrons' and holes', whose masses depend strongly on the functional and the U, and whose real carriers often hop as small polarons."}}, "run_times": {"this_property": ["r²SCAN+U single point with band energies, 4 runs (20 atoms, 175 k-points, spin-polarised): from 24 s (bands at 84 k-points) to 54 s (bands at 320 k-points) on 16 vCPUs (AMD EPYC), summing to 2.5 min.", "BoltzTraP2, band interpolation and Boltzmann transport (20 atoms, 6 bands, 126 irreducible k-points): 4 s on 4 vCPUs (Intel Xeon).", "Together these used 41 vCPU-minutes."]}}